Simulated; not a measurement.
{"formula": "MgSn2", "space_group": "I4_1/amd", "property": "relaxed structure and formation energy", "method": {"name": "r²SCAN", "program": "dft", "known_error": "On alloys and other crystals with few anions or none in our tests, it missed measured formation enthalpies by 0.05 eV per atom and volumes by 1.5% on average. Its competing phases and elements may have used any of our builds. Put on one zero, their energies agreed within 0.13 meV per atom in nine of ten, but about one magnetic run in fifty ended in another state."}, "notes": ["The values with spin–orbit coupling rest on a further run, with no atom moved. All the others leave it out.", "The hull is built from a list of measured and predicted phases of these elements, in the same method. Most of those were relaxed by a learned potential and then loosely by DFT, which in a few left the potential's cell as it was.", "The states at the Fermi level are averaged over about 0.1 eV.", "The formation energy is relative to hcp Mg and grey Sn.", "r²SCAN puts grey tin, the reference for Sn, about 0.1 eV per atom too far below white tin, the metal (against the real difference in Mehl et al., arXiv:2010.07168). So a metal's formation energy can be about 0.1 eV too high for each Sn atom, as our fit to measured intermetallics also finds, with a wide scatter. That changes its energy above the hull only where elemental Sn is a competing phase."], "values": {"formation_energy_eV_per_atom": 0.005, "energy_above_hull_meV_per_atom": 135, "cohesive_energy_eV_per_atom": 2.74, "band_gap_eV": 0.0, "states_at_fermi_level_per_eV_per_atom": 0.45, "unenhanced_sommerfeld_coefficient_mJ_per_K2_per_mol_of_atoms": 1.06, "density_g_per_cm3": 5.72, "volume_Å3_per_atom": 25.32, "magnetic_order": "none", "formation_energy_with_spin_orbit_eV_per_atom": 0.008, "band_gap_with_spin_orbit_eV": 0.0, "states_at_fermi_level_with_spin_orbit_per_eV_per_atom": 0.45, "dimensions_of_bonding": 3, "is_polar": false, "nearest_neighbours_Å": {"Mg–Sn": 3.13}, "neighbours": {"Mg": "8 Sn at 3.13 Å and 4 Mg at 3.34 Å", "Sn": "4 Mg at 3.13 Å and 6 Sn (2 at 3.18 and 4 at 3.34 Å)"}, "lowest_mixture_of_other_formulas": [{"formula": "Mg2Sn", "space_group": "Fm-3m", "share_of_atoms": 0.5, "formation_energy_eV_per_atom": -0.26, "structure_is_from": "the Materials Project"}, {"formula": "Sn", "share_of_atoms": 0.5}], "energy_above_that_mixture_meV_per_atom": 135}, "structure": {"origin_choice": 2, "cell": {"a": 3.344, "c": 27.176}, "sites": [["Mg", "4a", 0, 0.75, 0.125], ["Sn", "8e", 0, 0.25, 0.2998]], "relaxed_in": "r²SCAN", "before_relaxation": {"source": "a calculated one from the Alexandria database", "space_group": "I4_1/amd", "origin_choice": 2, "cell": {"a": 3.417, "c": 26.573}, "sites": [["Mg", "4a", 0, 0.75, 0.125], ["Sn", "8e", 0, 0.25, 0.3001]]}}, "notes_on_the_results": {"notes": ["DFT reaches this structure both by itself and after a learned potential has taken the relaxation's first steps. No distortion of lower symmetry was looked for, except any that an order of spins or orbitals brings, so the crystal may be unstable against one.", "Another structure of this formula, one from the Materials Project in space group Cmmm, lies 5 meV per atom below the crystal, which counts as a tie, and has nearly the same volume.", "No moments survive from a start with parallel spins."]}, "run_times": {"relaxation_and_ground_state": ["The learned potential PET-MAD, first guess at the structure, which DFT may not use (6 atoms): 21 s on 4 vCPUs (AMD EPYC).", "r²SCAN single point, 5 runs (6 atoms): from 11 s (81 k-points, spin-polarised) to 29 s (675 k-points) on 4 vCPUs (Intel Xeon), summing to 82 s.", "r²SCAN relaxation, 2 runs (6 atoms): 10 s (121 k-points, 4 steps) and 20 s (256 k-points, 7 steps) on 4 vCPUs (Intel Xeon).", "r²SCAN relaxation (6 atoms, 675 k-points, 6 steps): 13 s on 16 vCPUs (Intel Xeon).", "r²SCAN single point with band energies (6 atoms, 288 k-points, bands at 151 k-points): 47 s on 4 vCPUs (Intel Xeon).", "r²SCAN single point with density of states (6 atoms, 144 k-points, 1,152-point k-mesh for the density of states): 24 s on 4 vCPUs (Intel Xeon).", "r²SCAN+SOC single point with density of states (6 atoms, 144 k-points, 1,152-point k-mesh for the density of states): 19 s on 16 vCPUs (Intel Xeon).", "Together these used 22 vCPU-minutes."]}}